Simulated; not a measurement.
{"formula": "Ti3S4", "space_group": "P6_3/m", "property": "surface energy and work function", "of": {"face": "(3 0 -3 1)", "termination": "S (out of TiS2), with TiS (out of TiS2) at 0.79 Å and S at 0.91 Å beneath it as cut"}, "method": {"name": "r²SCAN on a slab", "program": "dft", "known_error": "In our r²SCAN tests, work functions were 0.2 eV too low on average and up to 0.7 (37 faces of 16 crystals), and five elements' mean surface energies within 21% of measurement; compounds' are untested."}, "notes": ["The surface stress is rough: in our test on one face of a metal, it went from 0.8 to 1.9 N/m with the mesh and the thickness.", "The cut isn't flat, but goes round some atoms.", "The cut breaks 12.9 Ti–S (2.41 to 2.51 Å) and 5.6 Ti–Ti (3.13 to 3.17 Å) bonds per nm², for the two new faces together.", "The slab is bare and stoichiometric. A learned potential (PET-OMat) chose its cut and starting positions, from which r²SCAN relaxed it. A reconstruction may have been missed, and no other thickness was tried."], "caution": "The crystal's structure or ground state is in some doubt; see the notes after the results.", "structure": {"cell": {"a": 9.475, "c": 3.412}, "sites": [["Ti", "6h", 0.4867, 0.1337, 0.25], ["S", "2c", "1/3", "2/3", 0.25], ["S", "6h", 0.3578, 0.3091, 0.25]], "relaxed_in": "r²SCAN", "starting_structure": "a guess, made by putting other elements into another crystal's structure, and relaxing or resizing it with learned potentials", "slab": {"atoms": 70, "thickness_A": 10.7, "surface_cell": {"a": 9.48, "b": 13.95, "gamma": 70.1}}}, "values": {"surface_energy_J_per_m2": 0.82, "work_function_eV": 4.3, "tensile_surface_stress_averaged_over_directions_N_per_m": 0.3, "outer_atoms_move_out_from_slab_middle_A": {"S": -0.01}}, "ground_state": {"method": "r²SCAN", "program": "dft", "energy_above_hull_meV_per_atom": 0, "magnetic_order": "none"}, "notes_on_the_results": {"notes": ["The remaining notes are on the crystal's structure and ground state.", "Only estimates put some other structures of this formula higher, so one may still be lower. They rest partly on a stored DFT result in the DFT code's r²SCAN+rVV10, shifted by a fit to the scale of the DFT code's r²SCAN, and partly on a structure that a learned potential relaxed, and DFT didn't."]}, "run_times": {"this_property": ["The learned potential PET-OMat, first guess at the structure, which DFT may not use (14 atoms): 9 s on 4 vCPUs (AMD EPYC).", "The learned potential PET-OMat, screening and relaxations of candidate slabs, 3 runs (at most 112 atoms): from 49 s (1 face) to 3.9 min (13 faces) on 16 vCPUs (Intel Xeon), summing to 5.7 min.", "r²SCAN relaxation in a fixed cell, 3 runs (cell with vacuum): from 45 s (42 atoms, 33 k-points, 6 steps) to 97 s (70 atoms, 12 k-points, 5 steps) on 16 vCPUs (AMD EPYC), summing to 3.4 min.", "r²SCAN single point, 6 runs: from 22 s (14 atoms, 768 k-points) to 1.9 min (70 atoms, 24 k-points, cell with vacuum) on 16 vCPUs (AMD EPYC), summing to 5.0 min.", "Together these used 3.8 vCPU-hours.", "These runs were for 3 cuts of its faces together."]}}